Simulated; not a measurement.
{"formula": "Mn2Fe3Al4", "space_group": "P-3m1", "property": "magnetic ground state among collinear orders", "method": {"name": "r²SCAN", "program": "dft", "known_error": "On metals of V to Ni other than oxides and halides in our tests, it told rightly whether a magnet has a net moment or is an antiferromagnet in 82 of 96, made strong magnets' net moments 14% too large on average, and gave moments to 13 of 22 that have no magnetic order. Its competing phases and elements may have used any of our builds. Put on one zero, their energies agreed within 0.13 meV per atom in nine of ten, but about one magnetic run in fifty ended in another state."}, "notes": ["The moments are spins alone, and a site's is that within a sphere whose radius is about 0.4 of its atom's shortest bond.", "A label such as Fe1 counts that element's sites, in the structure's order.", "Moments that are too large can reverse the polarisation's sign, as they do in iron.", "r²SCAN puts the magnetic metals Cr, Fe and Co too low in energy beside many of their compounds, so one that has been made can seem unstable, most of all where that element is among its competing phases.", "In our tests r²SCAN made most magnetic metals' net moments too large, a few by over half. A weak moment can be several times too large, and even a large one may not be real."], "caution": "Some of these results are doubtful; see the notes after them.", "values": {"magnetic_order": "ferromagnetic", "kind_of_order_is_decided_in_this_method": true, "net_moment_μB_per_formula_unit": 13.45, "magnetisation_T": 1.33, "site_moments_μB": {"Mn": 3.29, "Fe1": 2.21, "Fe2": 2.61, "Al1": -0.09, "Al2": -0.08}, "spin_polarisation_at_fermi_level_percent": -31, "list_of_orders": [{"order": "parallel spins", "energy_meV_per_magnetic_atom": 0}, {"order": "parallel spins (2.6 μB on only 2/3 of the Fe)", "energy_meV_per_magnetic_atom": 21}, {"order": "spins opposed in 1/3 of the Fe2–Fe2 pairs at 2.49 Å, none of the Fe2–Mn pairs at 2.54 Å and 1/3 of the Fe1–Mn pairs at 2.92 Å", "energy_meV_per_magnetic_atom": 87}, {"order": "spins opposed in all of the Fe2–Fe2 pairs at 2.49 Å, none of the Fe2–Mn pairs at 2.54 Å and none of the Fe1–Mn pairs at 2.92 Å", "energy_meV_per_magnetic_atom": 214}]}, "structure": {"cell": {"a": 4.184, "c": 7.763}, "sites": [["Mn", "2d", "1/3", "2/3", 0.2116], ["Fe", "1a", 0, 0, 0], ["Fe", "2d", "1/3", "2/3", 0.5384], ["Al", "2c", 0, 0, 0.3345], ["Al", "2d", "1/3", "2/3", 0.8839]], "relaxed_in": "r²SCAN", "starting_structure": "a calculated one from the Alexandria database"}, "ground_state": {"method": "r²SCAN", "program": "dft", "energy_above_hull_meV_per_atom": 49}, "notes_on_the_results": {"notes": ["By their coarse meshes of k-points, the list's energies can be several meV off.", "The polarisation is averaged over about 0.1 eV, and is negative since it favours the minority spin.", "This is the lowest state found from 24 collinear starts. The list's distances and energies, per Mn or Fe atom, are from rougher runs with fewer k-points, on the structure relaxed from parallel spins. With the two compared states relaxed and with the full k-points, the best other state of this shape (spins opposed in 1/3 of the Fe2–Fe2 pairs at 2.49 Å, none of Fe2–Mn at 2.54 Å and 2/3 of Fe1–Mn at 2.92 Å) lies 73 meV per Mn or Fe atom higher. One opposed order ends in a cell of another shape, which differs from this one by a strain of up to 24%, and lies 29 meV per Mn or Fe atom above this state. That isn't a coupling of the spins. An order that turns over less often, as with two layers up and two down, or unevenly, as with one spin in four, lies closer to parallel spins, at +49 meV per Mn or Fe atom with the full k-points, but isn't counted as the best other state. The list leaves out further states, from +112 up.", "The best other state, which lay at +112 meV per Mn or Fe atom in the rougher runs, has relaxed into a structure that differs from the ground state's by a strain of up to 3.9% and shifts of up to 0.09 Å. A start with parallel spins that is relaxed from there reaches no clearly lower form."]}}